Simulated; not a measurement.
{"formula": "Ca2MgO3", "space_group": "P-3m1", "property": "infrared spectrum", "method": {"name": "r²SCAN, from the harmonic vibrations at Γ and the Born charges", "program": "dft", "known_error": "In our tests of r²SCAN on 200 measured infrared and Raman lines of 41 crystals, half of the frequencies were within 1.6% and nine in ten within 7%, soft ones worst, but no intensity was compared with a measurement."}, "notes": ["By symmetry, the optical modes are 2A1g + 2Eg, seen in Raman spectra alone; and 3A2u + 3Eu, seen in infrared spectra alone.", "Only a few kinds of bond are examined in naming a mode's motion, so it may also stretch others.", "The lines are at their harmonic, transverse frequencies. Stability away from Γ wasn't calculated. Intensities are areas, averaged over directions and for a mole of the formula as it's written. A relative one has the largest as 100, and is null where symmetry forbids the line. Brackets give the direction of the field that is absorbed. Only the main shares of the kinetic energy are given.", "The remaining notes are on the crystal's structure and ground state.", "The gap in r²SCAN is typically 20 to 30% too narrow, by our tests."], "structure": {"cell": {"a": 3.257, "c": 7.999}, "sites": [["Ca", "2d", "1/3", "2/3", 0.323], ["Mg", "1a", 0, 0, 0], ["O", "1b", 0, 0, 0.5], ["O", "2d", "1/3", "2/3", 0.8536]], "relaxed_in": "r²SCAN", "starting_structure": "a calculated one from the Open Quantum Materials Database"}, "values": {"infrared_active_lines": 6, "strongest_line_cm-1": 297, "its_intensity_km_per_mol": 2087, "total_intensity_km_per_mol": 4092, "highest_polar_longitudinal_frequency_cm-1": 613, "lines": [{"frequency_cm-1": 166, "symmetry": "Eg", "relative_intensity": null, "raman_active": true, "kinetic_energy": "Ca 87%"}, {"frequency_cm-1": 177, "symmetry": "Eu (⊥ c)", "relative_intensity": 2, "raman_active": false, "kinetic_energy": "Mg 74%, Ca 21%"}, {"frequency_cm-1": 297, "symmetry": "Eu (⊥ c)", "relative_intensity": 100, "raman_active": false, "kinetic_energy": "O 75%, Ca 15%", "motion": "stretches Mg–O and Ca–O"}, {"frequency_cm-1": 307, "symmetry": "A2u (∥ c)", "relative_intensity": 59, "raman_active": false, "kinetic_energy": "O 67%, Ca 31%", "motion": "stretches Ca–O"}, {"frequency_cm-1": 320, "symmetry": "A1g", "relative_intensity": null, "raman_active": true, "kinetic_energy": "Ca 78%, O 22%"}, {"frequency_cm-1": 320, "symmetry": "Eg", "relative_intensity": null, "raman_active": true, "kinetic_energy": "O 87%"}, {"frequency_cm-1": 327, "symmetry": "Eu (⊥ c)", "relative_intensity": 27, "raman_active": false, "kinetic_energy": "O 88%", "motion": "stretches Ca–O"}, {"frequency_cm-1": 359, "symmetry": "A2u (∥ c)", "relative_intensity": 7, "raman_active": false, "kinetic_energy": "Mg 59%, O 33%"}, {"frequency_cm-1": 549, "symmetry": "A1g", "relative_intensity": null, "raman_active": true, "kinetic_energy": "O 78%, Ca 22%", "motion": "stretches Ca–O"}, {"frequency_cm-1": 571, "symmetry": "A2u (∥ c)", "relative_intensity": 0, "raman_active": false, "kinetic_energy": "O 68%, Mg 24%", "motion": "stretches Ca–O"}]}, "ground_state": {"method": "r²SCAN", "program": "dft", "energy_above_hull_meV_per_atom": 80, "magnetic_order": "none"}, "notes_on_the_results": {"notes": ["The Born charges, as means over directions and each element's atoms, are 2.31 for Ca, 2.12 for Mg and −2.25 for O."]}, "run_times": {"this_property": ["r²SCAN DFPT Γ-point phonons, permittivity and Born charges with their ground state (6 atoms, 144 k-points, further k-points of its own for the field's response): 19 s on 4 vCPUs (AMD EPYC)."]}}